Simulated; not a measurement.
{"series": "Ir(MeCp)(cod)* + O* → Ir(cyclo[C(CH2)CHCHCHCH])(cod)* + OH* (MeCp is methylcyclopentadienyl, C6H7) (cod is 1,5-cyclooctadiene, C8H12), on the clean faces of conductors", "what_changes": "the face", "about": "These values are gathered from the members' own records, and the series may have further members that aren't given here. A pair of members is compared in the methods that have both. The methods disagree on it if two put it in opposite orders, each by more than any stated margin, and it's otherwise too close to tell if one is within that margin. Signs are counted likewise. A percentage is null where the mean size is within the margin. Agreement between methods doesn't show that they're right.", "quantities": [{"quantity": "the reaction's energy, in eV", "methods_and_checks": ["Plane-wave PAW DFT. rev-vdW-DF2 made the structures and vibrations, from starts that learned potentials proposed, and r²SCAN+rVV10, optB88-vdW and RPBE are single points on those structures. optB88-vdW is close kin to rev-vdW-DF2, so their agreement shows little, and RPBE has no dispersion, so it binds large fragments too weakly. A star marks what is adsorbed. Each fragment is alone in its cell on a clean face, where a film that grows is crowded and rough. Energies are electronic, with no zero-point energy unless they say so. Against 9 binding energies of H, O and small molecules on Ru, Rh and Ir, derived from measurements, the mean absolute error was 0.33 eV (29% of the mean size) in rev-vdW-DF2, 0.49 (43%) in r²SCAN+rVV10, 0.33 (29%) in optB88-vdW and 0.29 (25%) in RPBE. In rev-vdW-DF2, all of them were too strong. RPBE's error is mostly that of NH₃ and two alkanes, which it binds too weakly or not at all. In rev-vdW-DF2, 7 differences between them of over 0.2 eV (0.61 on average) were 25% off, and 100% had the right sign. So rev-vdW-DF2 missed our pass mark (0.2 eV and 25%, with differences under 50% off and 85% right in sign). Trends between faces are barely tested. No measured case had a halogen, a precursor or a large ligand, or was on Mo or a compound. In all 26 whole reactions that were checked against tabulated enthalpies (of metal halides, carbonyls and RuO₄), all four methods put the way from the gaseous precursor to the film too far uphill, by a mean 1.6 to 1.9 eV a molecule (47% to 57% of the mean size). Their spread doesn't show this error, and how it's shared among the steps is unknown."], "members": [{"member": "Ir(100)", "note": "Ir(MeCp)(cod)* is taken as it lands from the gas, with no full bond from its Ir to the slab. A form with one may be much lower, and may be the one in which it lands on another face. Ir(cyclo[C(CH2)CHCHCHCH])(cod)* has a ring that lies on the slab, and holds its Ir by only one carbon, so it's well on the way to splitting.", "rev-vdW-DF2": -3.57, "r²SCAN+rVV10": -4.03, "optB88-vdW": -3.32, "RPBE": -2.01}, {"member": "Ir(111)", "note": "Ir(MeCp)(cod)* is taken as it lands from the gas, with no full bond from its Ir to the slab. A form with one may be much lower, and may be the one in which it lands on another face. Ir(cyclo[C(CH2)CHCHCHCH])(cod)* has a ring that lies on the slab, and holds its Ir by only one carbon, so it's well on the way to splitting.", "rev-vdW-DF2": -2.59, "r²SCAN+rVV10": -2.92, "optB88-vdW": -2.42, "RPBE": -1.27}, {"member": "Ir(211)", "note": "Ir(MeCp)(cod)* has a ring that lies on the slab, and holds its Ir by only one carbon, so it's well on the way to splitting. Ir(cyclo[C(CH2)CHCHCHCH])(cod)* has a ring that lies on the slab, and holds its Ir by only one carbon, so it's well on the way to splitting.", "rev-vdW-DF2": -0.72, "r²SCAN+rVV10": -0.89, "optB88-vdW": -0.62, "RPBE": -0.5}], "agreement": {"margin": 0.05, "all methods but RPBE": {"on_each_member's_sign": {"agree": 3, "disagree": 0}, "on_each_pair's_order": {"agree": 3, "disagree": 0}}, "all methods": {"on_each_member's_sign": {"agree": 3, "disagree": 0}, "on_each_pair's_order": {"agree": 3, "disagree": 0}}, "r²SCAN+rVV10 against rev-vdW-DF2": {"on_each_member's_sign": {"agree": 3, "disagree": 0}, "on_each_pair's_order": {"agree": 3, "disagree": 0}, "mean_difference": -0.32, "mean_absolute_difference_as_percent_of_the_mean_size": 14.0, "mean_absolute_difference_in_changes_between_members_as_percent_of_their_mean_size": 10.2}, "optB88-vdW against rev-vdW-DF2": {"on_each_member's_sign": {"agree": 3, "disagree": 0}, "on_each_pair's_order": {"agree": 3, "disagree": 0}, "mean_difference": 0.173, "mean_absolute_difference_as_percent_of_the_mean_size": 7.6, "mean_absolute_difference_in_changes_between_members_as_percent_of_their_mean_size": 5.3}, "RPBE against rev-vdW-DF2": {"on_each_member's_sign": {"agree": 3, "disagree": 0}, "on_each_pair's_order": {"agree": 3, "disagree": 0}, "mean_difference": 1.03, "mean_absolute_difference_as_percent_of_the_mean_size": 45.1, "mean_absolute_difference_in_changes_between_members_as_percent_of_their_mean_size": 47.0}}}, {"quantity": "the barrier, as the rise from the reactants to the highest of them, the top and the products, in eV", "methods_and_checks": ["Plane-wave PAW DFT. rev-vdW-DF2 made the structures and vibrations, from starts that learned potentials proposed, and r²SCAN+rVV10, optB88-vdW and RPBE are single points on those structures. optB88-vdW is close kin to rev-vdW-DF2, so their agreement shows little, and RPBE has no dispersion, so it binds large fragments too weakly. A star marks what is adsorbed. Each fragment is alone in its cell on a clean face, where a film that grows is crowded and rough. Energies are electronic, with no zero-point energy unless they say so. Against 15 barriers of small molecules on Ru, Rh, Ir and NiAl, derived from measurements (three are those of functionals that match molecular beams, one of them RPBE), the mean absolute error was 0.41 eV (46% of the mean size) in rev-vdW-DF2, 0.50 (55%) in r²SCAN+rVV10, 0.35 (39%) in optB88-vdW and 0.16 (18%) in RPBE. On average rev-vdW-DF2 put the 7 from the gas 0.56 eV (77%) too low, the 5 splittings on the surface 0.29 eV (31%) too low and the 3 recombinations 0.28 eV (22%) too high. In rev-vdW-DF2, 29 differences between them of over 0.2 eV (0.87 on average) were 58% off, and 86% had the right sign. So rev-vdW-DF2 missed our pass mark (0.2 eV and 25%, with differences under 50% off and 85% right in sign). RPBE met it. Trends between faces are barely tested. No measured case had a halogen, a precursor or a large ligand, or was on Mo or a silicide. In all 26 whole reactions that were checked against tabulated enthalpies (of metal halides, carbonyls and RuO₄), all four methods put the way from the gaseous precursor to the film too far uphill, by a mean 1.6 to 1.9 eV a molecule (47% to 57% of the mean size). Their spread doesn't show this error, and how it's shared among the steps is unknown."], "members": [{"member": "Ir(100)", "note": "Ir(MeCp)(cod)* is taken as it lands from the gas, with no full bond from its Ir to the slab. A form with one may be much lower, and may be the one in which it lands on another face. Ir(cyclo[C(CH2)CHCHCHCH])(cod)* has a ring that lies on the slab, and holds its Ir by only one carbon, so it's well on the way to splitting.", "rev-vdW-DF2": 0.38, "r²SCAN+rVV10": 0.38, "optB88-vdW": 0.41, "RPBE": 0.45}, {"member": "Ir(111)", "note": "Ir(MeCp)(cod)* is taken as it lands from the gas, with no full bond from its Ir to the slab. A form with one may be much lower, and may be the one in which it lands on another face. Ir(cyclo[C(CH2)CHCHCHCH])(cod)* has a ring that lies on the slab, and holds its Ir by only one carbon, so it's well on the way to splitting.", "rev-vdW-DF2": 1.14, "r²SCAN+rVV10": 1.12, "optB88-vdW": 1.22, "RPBE": 1.45}, {"member": "Ir(211)", "note": "Ir(MeCp)(cod)* has a ring that lies on the slab, and holds its Ir by only one carbon, so it's well on the way to splitting. Ir(cyclo[C(CH2)CHCHCHCH])(cod)* has a ring that lies on the slab, and holds its Ir by only one carbon, so it's well on the way to splitting.", "rev-vdW-DF2": 1.48, "r²SCAN+rVV10": 1.52, "optB88-vdW": 1.56, "RPBE": 1.91}], "agreement": {"margin": 0.05, "all methods but RPBE": {"on_each_member's_sign": {"agree": 3, "disagree": 0}, "on_each_pair's_order": {"agree": 3, "disagree": 0}}, "all methods": {"on_each_member's_sign": {"agree": 3, "disagree": 0}, "on_each_pair's_order": {"agree": 3, "disagree": 0}}, "r²SCAN+rVV10 against rev-vdW-DF2": {"on_each_member's_sign": {"agree": 3, "disagree": 0}, "on_each_pair's_order": {"agree": 3, "disagree": 0}, "mean_difference": 0.00667, "mean_absolute_difference_as_percent_of_the_mean_size": 2.0, "mean_absolute_difference_in_changes_between_members_as_percent_of_their_mean_size": 5.5}, "optB88-vdW against rev-vdW-DF2": {"on_each_member's_sign": {"agree": 3, "disagree": 0}, "on_each_pair's_order": {"agree": 3, "disagree": 0}, "mean_difference": 0.0633, "mean_absolute_difference_as_percent_of_the_mean_size": 6.3, "mean_absolute_difference_in_changes_between_members_as_percent_of_their_mean_size": 4.5}, "RPBE against rev-vdW-DF2": {"on_each_member's_sign": {"agree": 3, "disagree": 0}, "on_each_pair's_order": {"agree": 3, "disagree": 0}, "mean_difference": 0.27, "mean_absolute_difference_as_percent_of_the_mean_size": 27.0, "mean_absolute_difference_in_changes_between_members_as_percent_of_their_mean_size": 32.7}}}]}